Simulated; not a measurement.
{"material": "amorphous Al₅₁Si₃₇P₁₂ oxide", "nominal_atomic_percent": {"Al": 18.18, "O": 64.35, "P": 4.28, "Si": 13.19}, "how_its_cells_were_made": "The learned potential PET-MAD-S 1.6 cooled 6 melts of about 98 atoms (starting temperature 3700 to 4500 K) at 82 to 99 K/ps, with its pressure corrected to DFT's, to 45% of their starting temperature, and then to 300 K in a few ps. VASP, in r²SCAN+rVV10 without spin, then relaxed each glass's atoms and volume at 0 K. Springs kept the hot anions from pairing. So fast a quench leaves more disorder than a real glass has, and the composition may really crystallise or unmix.", "cell": "Number 5 of 6. One cell's values scatter about the glass's.", "atoms_in_the_cell": {"Al": 18, "O": 63, "P": 4, "Si": 13}, "structure": {"method": "A learned potential's quench, last relaxed in r²SCAN+rVV10 by our DFT code.", "cubic_cell_side_angstrom": 10.89, "positions_angstrom": {"Al": [[5.53, 0.93, 10.0], [0.2, 1.23, 0.69], [2.65, 8.19, 8.7], [4.82, 3.69, 8.7], [4.96, 10.17, 7.93], [7.29, 3.14, 3.03], [3.26, 2.43, 0.25], [4.65, 3.69, 3.96], [5.43, 9.02, 3.23], [8.48, 6.45, 6.73], [3.37, 5.26, 1.53], [7.76, 8.94, 0.95], [9.05, 5.05, 1.55], [2.43, 9.13, 3.38], [2.15, 3.64, 6.81], [2.35, 5.07, 9.56], [4.85, 6.5, 10.16], [9.2, 9.42, 5.1]], "O": [[1.77, 8.58, 4.91], [1.91, 9.41, 9.79], [9.0, 3.85, 2.94], [6.54, 9.13, 7.59], [6.39, 8.14, 1.9], [2.72, 10.84, 3.29], [1.97, 1.11, 10.84], [8.91, 3.95, 0.27], [1.45, 8.08, 7.38], [2.81, 4.14, 0.19], [4.89, 6.12, 1.14], [5.36, 10.88, 2.8], [2.14, 6.42, 1.19], [5.05, 4.61, 5.36], [6.0, 6.55, 3.75], [6.2, 0.03, 0.35], [5.74, 7.88, 9.77], [7.21, 2.3, 4.54], [10.07, 5.8, 7.14], [7.88, 7.01, 8.25], [3.07, 4.0, 8.29], [1.63, 10.51, 6.34], [4.06, 0.36, 6.78], [7.19, 1.94, 1.82], [9.41, 3.95, 8.67], [5.78, 7.0, 6.26], [10.18, 1.82, 10.24], [6.21, 0.6, 8.38], [0.65, 5.25, 9.14], [0.05, 2.21, 2.09], [8.27, 1.87, 6.91], [5.94, 9.27, 4.88], [8.16, 8.07, 5.74], [5.91, 3.02, 7.56], [2.37, 4.84, 5.62], [0.91, 8.43, 2.25], [4.58, 2.4, 9.97], [8.29, 10.82, 5.27], [7.83, 10.25, 2.14], [10.83, 10.5, 1.32], [4.21, 2.04, 4.19], [3.15, 4.53, 3.14], [1.3, 6.32, 3.66], [2.29, 2.0, 6.2], [2.12, 0.85, 8.37], [0.62, 3.85, 3.95], [7.65, 5.39, 5.62], [5.34, 5.04, 9.52], [0.47, 3.65, 7.24], [9.81, 1.98, 4.6], [3.12, 6.67, 9.56], [9.44, 8.41, 1.38], [3.87, 8.36, 2.97], [3.88, 1.8, 1.68], [4.13, 10.77, 9.61], [5.89, 4.14, 2.81], [10.06, 9.51, 3.56], [7.66, 2.28, 9.45], [7.95, 8.98, 10.1], [10.53, 9.13, 6.17], [3.91, 8.84, 7.8], [7.61, 5.96, 1.58], [10.47, 6.0, 1.7]], "P": [[10.41, 9.29, 2.11], [2.6, 0.71, 6.89], [1.14, 8.99, 6.22], [10.6, 4.69, 8.04]], "Si": [[6.22, 6.46, 2.14], [10.32, 2.91, 3.39], [7.11, 8.19, 8.99], [6.12, 5.77, 5.23], [3.95, 0.96, 3.04], [0.91, 6.7, 2.13], [9.06, 2.95, 9.97], [6.54, 8.41, 6.07], [8.38, 1.52, 5.3], [6.7, 0.45, 1.81], [2.51, 10.87, 9.72], [7.06, 1.98, 7.94], [1.83, 4.88, 4.14]]}}, "density": {"method": "The volume that VASP's r²SCAN+rVV10 gave after the learned potential's quench.", "known_error": "It was 4% from the measured density (root mean square) in 45 oxide glasses and dense films.", "g_per_cm3": 2.55}, "thermal_conductivity": {"method": "Calculated by the harmonic theory of Allen and Feldman, in r²SCAN+rVV10 without spin, by our plane-wave PAW DFT code. That relaxed the cell's atoms again at its volume, to 0.003 eV/Å, and found its force constants by perturbation theory, at 500 eV and Γ. They were interpolated to 4×4×4 wavevectors, with the long-ranged forces of the Born charges. A mode's diffusivity sums its couplings to the others by the heat flux, and we gave that sum's delta function a Gaussian's standard deviation of 1.5 meV, which is four spacings of the lower half of the modes. The modes have Bose–Einstein statistics, and the structure is frozen at every temperature. Anharmonicity, the long free paths of sound waves, any electrons' heat and a film's interfaces are left out.", "known_error": "It usually reads low, and it failed its check on films. For about 55 bulk oxide glasses at room temperature, it gave a median 0.8 of the measured value, and 0.65 to 1.1 for eight in ten. About a quarter of those were measured as diffusivities, which we multiplied by our own heat capacities. For 19 oxide and nitride films the median was 0.8 too, but that range was 0.5 to 1.6, and it predicted the changes between one laboratory's films no better than assuming none. In–Zn and In–Ga–Zn oxides read 0.45 to 0.75, and no oxide of Hf or Zr could be checked. Other temperatures are nearly unchecked, and the cold values can be much lower still, as Si₃N₄'s was at 100 K.", "cautions": ["Some of these results are doubtful; see the notes after them."], "at_300_k_w_per_m_k": 0.939, "along_x_y_and_z_at_300_k_w_per_m_k": [0.933, 0.996, 0.887], "by_temperature_w_per_m_k": {"100 K": 0.448, "150 K": 0.633, "200 K": 0.766, "250 K": 0.865, "300 K": 0.939, "400 K": 1.04, "500 K": 1.1, "600 K": 1.14}, "notes_on_the_results": {"cautions": ["In this cell, some interpolated modes away from Γ are imaginary, and are left out."]}}, "dielectric_response": {"method": "Perturbation theory in r²SCAN+rVV10 by our DFT code, on a shifted 2×2×2 mesh, with the ions' part from the harmonic modes at Γ. One soft mode can dominate that part in a cell.", "known_error": "These weren't themselves checked against measurements. In 356 oxide cells both constants were a median 2% above those of a method in VASP, whose static constant erred by about 25% against measured oxides. That one was 1.6 to 1.8 times too high for five of nine films with much La or Zr, and only 0.4 to 0.6 of the four highest measured constants, those of Nb₂O₅, SrTa₂O₆, LaLuO₃ and a bismuth borate.", "electronic_dielectric_constant": 2.39, "static_dielectric_constant": 5.85, "mean_born_charges_e": {"Al": 2.71, "O": -1.65, "P": 3.64, "Si": 3.14}}, "run_times": ["r²SCAN+rVV10 relaxation, perturbation theory with a field and Allen–Feldman sums in our DFT code (98 atoms): 374 s on 16 vCPUs (AMD EPYC)."]}